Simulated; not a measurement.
{"step": "AlHCl* → AlCl* + H*", "face": "D0₂₃-ZrAl₃(110)", "about": "Part of a network of reactions for the thermal atomic layer deposition of ZrAl3 on itself. The slab was cut from the crystal at rev-vdW-DF2's lattice (a = 4.007, c = 17.296 Å), and is 8.6 Å thick, with its lowest 57% of atoms held and Al outermost. In rev-vdW-DF2 it had the lowest surface energy of 26 endings of 5 low-index faces that aren't polar, each in its smallest cell, at chemical potentials midway between those of the film's equilibria with its two neighbouring solids. In rev-vdW-DF2's tests of this slab with Cl, CO and an adatom, a finer k-mesh than the energies' moved an energy of adsorption by up to 0.03 eV (1.9%), a wider cell (where the site was the same) by 0.01 eV (0.7%), and more held layers by 0.05 eV (3.6%), where the percentages are of those energies' mean size. The film is taken to be this form of the crystal, though it may grow in another, or be amorphous.", "method": "Plane-wave PAW DFT in our DFT code. rev-vdW-DF2 made the structures and vibrations, from starts that learned potentials proposed, and r²SCAN+rVV10, optB88-vdW and RPBE are single points on those structures. optB88-vdW is close kin to rev-vdW-DF2, so their agreement shows little, and RPBE has no dispersion, so it binds large fragments too weakly. A star marks what is adsorbed. Each fragment is alone in its cell on a clean face, where a film that grows is crowded and rough. Energies are electronic, with no zero-point energy unless they say so. The slab is Al66Zr18, with its lowest 48 atoms held, in a cell of 1.47 nm² by 25 Å, with a dipole correction. Its k-mesh is 2×2 shifted for structures and 3×3 shifted for energies, which are extrapolated from a Gaussian smearing of 0.2 eV. Each energy had a search for lower electronic states. rev-vdW-DF2's also tested for a magnet, and the other methods have spin only where it found one. Wavenumbers are with the slab held still, so by the reduced mass the stretch of a bond to one of its atoms is too low, by up to about half where that atom is much the lighter. Reactants and products are each at their lowest found, and apart, from runs that aren't among those timed here. Atoms count as bonded within 1.22 times the sum of their covalent radii plus 0.1 Å, and hollows of different stacking aren't told apart.", "search": "The learned potential PET-MAD began 18 scans and 40 guesses with the bonds half made, and refined the lowest, which it also tried at 24 other places. Another learned potential climbed from 32 copies of the lowest tops. DFT tried 2 of the lowest paths, and a lower one may exist. Moves between sites and conformers are taken to be faster than the step. One calculator jumped between all these structures, which is the likely cause of any warning on its trajectory's energy.", "known_errors": ["Against 15 barriers of small molecules on Ru, Rh, Ir and NiAl, derived from measurements (three are those of functionals that match molecular beams, one of them RPBE), the mean absolute error was 0.41 eV (46% of the mean size) in rev-vdW-DF2, 0.50 (55%) in r²SCAN+rVV10, 0.35 (39%) in optB88-vdW and 0.16 (18%) in RPBE. On average rev-vdW-DF2 put the 7 from the gas 0.56 eV (77%) too low, the 5 splittings on the surface 0.29 eV (31%) too low and the 3 recombinations 0.28 eV (22%) too high. In rev-vdW-DF2, 29 differences between them of over 0.2 eV (0.87 on average) were 58% off, and 86% had the right sign. So rev-vdW-DF2 missed our pass mark (0.2 eV and 25%, with differences under 50% off and 85% right in sign). RPBE met it. Trends between faces are barely tested. No measured case had a halogen, a precursor or a large ligand, or was on Mo or a silicide.", "In all 26 whole reactions that were checked against tabulated enthalpies (of metal halides, carbonyls and RuO₄), all four methods put the way from the gaseous precursor to the film too far uphill, by a mean 1.6 to 1.9 eV a molecule (47% to 57% of the mean size). Their spread doesn't show this error, and how it's shared among the steps is unknown.", "A random 162 steps were searched again on PET-MAD alone, about three times as hard and from another seed. In rev-vdW-DF2 its top was over 0.1 eV lower (about 14% of a typical barrier) in 24, and that much higher in 11. Only 10 of the lower ones were converged saddles that lead to the products, and those were at most 0.5 eV lower.", "As a test of the program alone, VASP made r²SCAN+rVV10 single points on the same structures for 1099 steps of smaller fragments without spin. Its barriers differed from our DFT code's by a mean 0.004 eV (0.6% of their mean size), and by at most 0.03."], "outcome": "The top is a saddle that was converged on DFT's forces, with a negative curvature along its mode. DFT relaxations from its two sides gave the structures before and after it. Those could stop at 0.05 eV/Å, so either may be a shelf and no true minimum.", "top_above_the_reactants_eV": {"rev-vdW-DF2": 0.27, "r²SCAN+rVV10": 0.31, "optB88-vdW": 0.28, "RPBE": 0.26, "range": "0.05 eV, 18% of their mean size (0.04 eV without RPBE)"}, "reaction_energy_eV": {"rev-vdW-DF2": 0.11, "r²SCAN+rVV10": 0.05, "optB88-vdW": 0.14, "RPBE": 0.09, "range": "0.09 eV, of values near zero (0.09 eV without RPBE)", "signs": "agree"}, "rates": {"about": "By transition-state theory, at kT/h over the highest in free energy of the top and the two sides, with no tunnelling, diffusion or count of equivalent paths. Where two fragments meet, a constant is per site, and is to be multiplied by both coverages. The adsorbate's atoms vibrate harmonically on a rigid slab, with imaginary modes and those under 50 cm⁻¹ raised to that, which understates the entropy of what is loosely bound.", "°C": [200, 300, 400], "forward": {"rev-vdW-DF2_zero_point_change_to_the_top_eV": -0.06, "rev-vdW-DF2_prefactor_over_the_top_at_300_°C_per_s": "1.8e+13", "log10_rate_constant_per_s": {"rev-vdW-DF2": [11.0, 11.4, 11.8], "r²SCAN+rVV10": [10.5, 11.0, 11.4], "optB88-vdW": [10.8, 11.3, 11.6], "RPBE": [11.0, 11.5, 11.8], "range": [0.5, 0.5, 0.4], "range_without_RPBE": [0.5, 0.4, 0.4]}}, "backward": {"rev-vdW-DF2_zero_point_change_to_the_top_eV": -0.03, "rev-vdW-DF2_prefactor_over_the_top_at_300_°C_per_s": "1.2e+13", "log10_rate_constant_per_s": {"rev-vdW-DF2": [11.6, 11.9, 12.2], "r²SCAN+rVV10": [10.6, 11.1, 11.4], "optB88-vdW": [11.8, 12.1, 12.3], "RPBE": [11.4, 11.8, 12.0], "range": [1.2, 1.0, 0.9], "range_without_RPBE": [1.2, 1.0, 0.9]}}}, "in_rev-vdW-DF2": {"apart": {"AlHCl*": "Al to 3 Al and 1 Zr; H to 1 Al", "AlCl*": "Al to 5 Al", "H*": "H to 2 Al"}, "along_the_path": {"before": {"eV_against_the_top_on_the_structures_mesh": -0.27, "parting_Al1–H3_Å": 1.83, "bonded": "Al to 3 Al and 1 Zr; H to 1 Al"}, "top": {"eV_against_the_top_on_the_structures_mesh": 0.0, "parting_Al1–H3_Å": 3.19, "bonded": "Al to 4 Al and 1 Zr; H to 1 Al"}, "after": {"eV_against_the_top_on_the_structures_mesh": -0.14, "parting_Al1–H3_Å": 3.72, "bonded": "Al to 4 Al and 1 Zr; H to 2 Al"}}, "at_the_top": {"bonds_to_the_slab_Å": {"Al1–Zr(s)": [2.65], "Al1–Al(s)": [2.92, 2.93, 2.94, 3.02], "H3–Al(s)": [1.65]}, "own_bonds_Å": {"Al1–Cl2": 2.12}, "bader_charge_e": -0.95, "bader_charges_e": {"Al1": 0.57, "Cl2": -0.81, "H3": -0.71}, "work_function_eV": {"clean": 4.21, "with_it": 4.55}, "d_band_centre_of_the_bonded_atoms_when_clean_eV": 1.24, "largest_move_of_a_slab_atom_Å": 0.17, "wavenumbers_cm-1": "288i 29 47 101 156 168 434 533 1598", "structure_Å": "Al1 0.00 0.00 1.16; Cl2 -0.35 0.09 3.25; H3 3.17 0.12 1.53; Zr(s) 0.19 -0.04 -1.48; Al(s) 2.69 -0.59 0.12; Al(s) 0.72 -2.61 0.04; Al(s) -2.47 0.52 -0.32; Al(s) -0.39 2.60 -0.31"}}, "run_times": ["a search for a fragment's poses with the learned potential PET-MAD (87 atoms): 334 s on 16 vCPUs (Intel Xeon).", "a search for a step's saddles with the learned potential PET-MAD (87 atoms): 582 s on 16 vCPUs (Intel Xeon).", "rev-vdW-DF2 search for a saddle and its ends in our DFT code, with the learned potential PET-MAD choosing the steps (87 atoms): 434 s on 16 vCPUs (Intel Xeon).", "rev-vdW-DF2 relaxation of a slab in our DFT code (84 atoms): 34 s on 16 vCPUs (Intel Xeon).", "rev-vdW-DF2 single point on a slab in our DFT code, with a search for lower electronic states, 3 runs (84 to 87 atoms): 63 to 275 s each on 16 vCPUs (AMD EPYC, Intel Xeon).", "r²SCAN+rVV10 single point on a slab in our DFT code, with a search for lower electronic states, 2 runs (84 to 87 atoms): 99 to 355 s each on 16 vCPUs (AMD EPYC, Intel Xeon).", "optB88-vdW single point on a slab in our DFT code, with a search for lower electronic states, 2 runs (84 to 87 atoms): 56 to 93 s each on 16 vCPUs (AMD EPYC, Intel Xeon).", "RPBE single point on a slab in our DFT code, with a search for lower electronic states, 2 runs (84 to 87 atoms): 20 to 31 s each on 16 vCPUs (AMD EPYC).", "searches for saddles and their ends with a learned potential, and not DFT (87 atoms): 6 s on one shared H100.", "rev-vdW-DF2 force constants of an adsorbate by finite differences in our DFT code (87 atoms): 247 s on 16 vCPUs (Intel Xeon)."]}